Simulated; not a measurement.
{"formula": "Ta4W", "space_group": "I4/m", "property": "optical response and colour of a metal", "method": {"name": "r²SCAN", "program": "dft", "known_error": "In our tests on 21 metals, its reflectance near 633 nm missed the measured one by 4 percentage points in the median, but by 19 to 28 in copper, TiN and AuAl₂, and in an earlier test by 38 in VN."}, "notes": ["The spectrum is that of independent particles, without local fields or spin–orbit coupling. The free electrons' damping isn't calculated, but taken as 0.1 eV. The transitions between bands are smeared by 0.1 eV, and their lifetimes, which would smooth peaks and dips, are left out.", "A reflectance is a flat surface's at normal incidence, and the colour is that of its mirror reflection in daylight. They and ε are means over polarisations. The film is free-standing and has that mean ε, and the sunlight is AM1.5G. The sphere is far smaller than the wavelength, and a value for a range is a mean over photon energy.", "The lowest plasmon is taken as the first energy at which ε₁ rises through zero with an ε₂ under 2, or under 5 if that zero is sharp. The strongest peak of energy loss can lie far higher. Over 8 eV ε₁ often grazes zero, so the plasmon can be many eV wide, and another zero could have counted. Its energy hasn't been tested against measurement."], "values": {"unscreened_plasma_energy_of_free_electrons_eV": 6.55, "least_unscreened_plasma_energy_over_polarisations_eV": 6.02, "polarisation_of_plasmon_and_onset": "along c", "lowest_plasmon_eV": 20.61, "interband_onset_eV": null, "reflectance_percent": {"450 nm": 46, "550 nm": 46, "633 nm": 47, "650 nm": 48}, "permittivity_at_633_nm": {"ε1": 0.1, "ε2": 14}, "interband_ε2": {"0.5 eV": 67, "0.75 eV": 59, "1 eV": 28, "1.25 eV": 15, "1.5 eV": 12, "2 eV": 14, "3 eV": 17, "5 eV": 16}, "colour_CIELAB": {"L*": 74, "a*": 1, "b*": 0, "C*": 1}, "sunlight_absorbed_by_an_opaque_piece_percent": 36, "daylight_through_a_10_nm_film_percent": 29, "width_of_hyperbolic_range_eV": 0.0, "absorption_of_a_small_sphere_in_water_um2_per_um3": {"400 to 700 nm": 14, "700 to 1350 nm": 5.6}, "mean_interband_ε2_from_800_to_2500_nm": 34}, "structure": {"cell": {"a": 7.349, "c": 3.255}, "sites": [["Ta", "8h", 0.2077, 0.406, 0], ["W", "2a", 0, 0, 0]], "relaxed_in": "r²SCAN", "starting_structure": "a calculated one from the Alexandria database"}, "ground_state": {"method": "r²SCAN", "program": "dft", "energy_above_hull_meV_per_atom": 1, "magnetic_order": "none"}, "notes_on_the_results": {"notes": ["The DFT code found the electrons' ground state again for the spectrum, with its own PAW datasets, at the structure that an earlier build had relaxed. Since the spectrum nears the absorption edge of a shell in those datasets' cores, the DFT code then generated new datasets on the fly, with more valence electrons, and repeated the SCF. The spectrum is from those. The spectrum's ε₁ includes, at each photon energy, the part from the empty bands above those that are summed, and from the atoms' cores where their datasets allow that.", "The free electrons' plasma energy is 6.55 eV (6.0 across c and 7.5 along c). The plasmon is given for light polarised along c, where the crystal conducts best. That polarisation's ε₁ first rises through zero at 1.92 eV, but with an ε₂ of 13 that is too damped to count as a plasmon. The lowest zero that is sharp, or has little loss, is the plasmon at 20.61 eV.", "Up to 8 eV, the mean ε₂ of the transitions between bands has local peaks of 17 at 3.3 eV and 19 at 5.5 eV. For light polarised along c, the ε₂ of the transitions between bands is already over 1 at 0.3 eV, the lowest energy that is looked at, so no onset is given. A clear window, in which it stays under 1 just above the plasmon, is looked for only where the plasmon lies under 5 eV.", "At 633 nm, by axis, ε is −0.14 + 14i across c and 0.59 + 14i along c.", "The absorption of a small sphere of it in water has no strong, clear peak between 0.5 and 5 eV. The sphere's plasmon needs ε₁ near −3.5 and a small ε₂.", "From 5.38 eV to 5.44 eV, ε₁ is negative for one polarisation and positive for another. But to count as hyperbolic it has to be larger in size than ε₂ in both, and no such range is 0.05 eV wide. Within that stretch it comes nearest at 5.41 eV, where ε is 0.49 + 20i across c and −0.49 + 18i along c."]}, "run_times": {"this_property": ["r²SCAN single point with independent-particle optics (5 atoms, 648 k-points, 54 empty bands, k·p interpolation between the k-points): 1.7 min on 16 vCPUs (Intel Xeon)."]}}